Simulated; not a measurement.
{"formula": "SrMoO4", "space_group": "I4_1/a", "property": "relaxed structure and ground state", "method": {"name": "HSEsol", "program": "dft", "in_general": "The crystal is relaxed with density functional theory in a plane-wave PAW code, using HSEsol, a hybrid of PBEsol with a quarter of exact exchange at short range, with spin. DFT starts from a learned potential's guess (PET-MAD or PET-OMat) where that lies near the starting structure, and from the starting structure too where the guess goes far. A few collinear magnetic orders are tried wherever a moment survives, and the relaxation keeps the starting symmetry unless such an order lowers it. All this is at 0 K, for perfectly ordered crystals, without zero-point energy, spin–orbit coupling, a Hubbard U or long-range dispersion forces. Here r²SCAN relaxes each crystal first and searches its magnetic orders. HSEsol then relaxes it again on a coarser k-mesh, and its energy is corrected to the usual mesh by the change that r²SCAN shows between the two. In HSE06, where we tested it, that leaves an error of about 2 meV per atom in an insulator, and up to 20 in a metal. Where both functionals give a crystal no moments and a gap of over 0.15 eV, and r²SCAN shows that the coarser mesh displaces its structure, that is corrected in the same way.", "caveats": ["HSEsol keeps HSE06's screening length, which HSE06's authors chose partly by its agreement with 13 solids' measured band gaps, and this crystal may have been among them."]}, "structure": {"origin_choice": 2, "cell": {"a": 5.362, "c": 11.837}, "sites": [["Sr", "4a", 0, 0.25, 0.125], ["Mo", "4b", 0, 0.25, 0.625], ["O", "16f", 0.1386, 0.0146, 0.7067]], "relaxed_in": "HSEsol", "starting_structure": "a measured one from the Crystallography Open Database", "before_relaxation": {"space_group": "I4_1/a", "origin_choice": 2, "cell": {"a": 5.395, "c": 12.026}, "sites": [["Sr", "4a", 0, 0.25, 0.125], ["Mo", "4b", 0, 0.25, 0.625], ["O", "16f", 0.1354, 0.0127, 0.7067]]}}, "values": {"volume_Å3_per_atom": 14.18, "density_g_per_cm3": 4.83, "formation_energy_eV_per_atom": -2.618, "band_gap_eV": 5.39, "least_direct_gap_eV": 5.39, "magnetic_order": "none"}, "measured": ["Measured at an unlisted temperature: a = 5.395 Å and c = 12.026 Å (Bernuy-Lopez et al., Chemistry of Materials, 2007; COD 4001303). The relaxed volume is 2.8% smaller. In the measured cell, the relaxed fractional coordinates put every atom within 0.02 Å of its measured place."], "notes_on_the_results": {"notes": ["Relaxed SrMoO₄: space group I4_1/a, 12 atoms in the primitive cell, 14.18 Å³ per atom, 4.83 g/cm³", "Neighbours: Sr has 8 O (4 at 2.56 and 4 at 2.59 Å) [SrO₈ triangular dodecahedron]. Mo has 4 O at 1.76 Å [MoO₄ tetrahedron]. O has 1 Mo at 1.76 Å and 2 Sr at 2.56 and 2.59 Å. The shortest Sr–Mo distance is 3.79 Å, Sr–Sr 3.99 Å and Mo–Mo 3.99 Å.", "Formation energy: −2.618 eV per atom, from fcc Sr (space group Fm-3m, ferromagnetic in the lowest state that our search found in HSEsol, unlike the real metal), bcc Mo (space group Im-3m) and O₂ molecules.", "Magnetism: no moments.", "r²SCAN had relaxed the crystal to 14.62 Å³ per atom.", "Band gap (HSEsol): 5.39 eV, direct, at Γ. On this structure r²SCAN's gap is 4.33 eV, and direct."]}, "run_times": {"this_calculation": ["r²SCAN single point, 4 runs (12 atoms): from 2 s (16 k-points) to 14 s (75 k-points, spin-polarised) on 4 vCPUs (Intel Xeon), summing to 27 s.", "r²SCAN relaxation (12 atoms, 75 k-points, 5 steps): 14 s on 4 vCPUs (Intel Xeon).", "HSEsol relaxation (12 atoms, 16 k-points, 6 steps): 77 s on 16 vCPUs (Intel Xeon).", "r²SCAN single point with band energies, 2 runs (12 atoms, 75 k-points): 3 s (bands at 3 k-points) and 8 s (bands at 80 k-points) on 4 vCPUs (Intel Xeon).", "HSEsol single point with band energies (12 atoms, 32 k-points, bands at 2 k-points): 65 s on 16 vCPUs (Intel Xeon).", "Together these used 41 vCPU-minutes."]}}